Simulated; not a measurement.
{"formula": "VSe2", "space_group": "P-3m1", "property": "the elastic constants, and the bulk, shear and Young's moduli", "method": {"name": "small strains, starting from the crystal as relaxed in rVV10", "program": "VASP 6.6.1", "run_in": "rVV10", "as_run": ["VASP strained the relaxed crystal, in rVV10."], "by_quantity": ["bulk modulus: rVV10, Hill's mean"], "in_general": "The cell is strained slightly along each independent direction, its atoms are relaxed, and the elastic constants are read from the stresses, in the ground state's own method and magnetic order. The moduli are Hill's means for a dense polycrystal at 0 K. They say how a perfect crystal gives at first, and nothing of when it yields or breaks. Our DFT code, VASP or ABINIT gives the forces and stresses, and our own scripts fit the constants to them. Outside our DFT code they also relax the atoms, and they correct VASP's stress for its cutoff.", "caveats": ["The ground state's runs didn't search the filling of the open d or f shell, so a state of lower energy, perhaps with a gap, may have been missed."]}, "notes": ["VASP strained the relaxed crystal, in rVV10."], "caution": "Some of these results are doubtful; see the notes after them.", "values": {"bulk_modulus_in_GPa": 37, "shear_modulus_in_GPa": 23, "Young's_modulus_in_GPa": 57}, "structure": {"cell": {"a": 3.419, "c": 6.195}, "sites": [["V", "1a", 0, 0, 0], ["Se", "2d", "1/3", "2/3", 0.2537]], "relaxed_in": "rVV10", "starting_structure": "a calculated one from the Materials Project"}, "notes_on_the_results": {"notes": ["Elastic constants in GPa (atoms relaxed under strains of about 2%, x along a and y in the plane of a and b): C₁₁ = 96.3, C₁₂ = 11.1, C₁₃ = 21.4, C₃₃ = 46.8, C₄₄ = 13.9, C₁₄ = −5.1.", "A polycrystal, by Hill's mean: bulk modulus 37.1 GPa, shear modulus 23.0 GPa, Young's modulus 57.2 GPa, Poisson's ratio 0.24. The crystal is so anisotropic that the mean is only a rough guide, since Reuss's and Voigt's bounds put the shear modulus between 19.5 and 26.5 GPa."]}, "run_times": {"this_calculation": ["The learned potential PET-OMat, finite-difference Hessian to precondition DFT's relaxation, 5 runs (3 atoms): 8 to 9 s each on 4 vCPUs (Intel Xeon), summing to 43 s.", "VASP, rVV10 relaxation in a fixed cell for the elastic constants, 5 runs (3 atoms, 5,808 k-points, spin-polarised): from 5.8 min (1 step) to 32 min (3 steps) on 16 vCPUs (AMD EPYC), summing to 2.1 h.", "Together these used 33 vCPU-hours."]}}